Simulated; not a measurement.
{"series": "Mo adatoms on α-quartz SiO₂(0001), with different endings", "what_changes": "the surface's ending", "about": "These values are gathered from the members' own records, and the series may have further members that aren't given here. A pair of members is compared in the methods that have both. The methods disagree on it if two put it in opposite orders, each by more than any stated margin, and it's otherwise too close to tell if one is within that margin. Signs are counted likewise. A percentage is null where the mean size is within the margin. Agreement between methods doesn't show that they're right.", "quantities": [{"quantity": "adsorption energy, in eV", "methods_and_checks": ["Plane-wave PAW in the DFT code. Sites and paths were searched on a learned potential that was corrected to each member's first method, and were converged in every semilocal one, while any hybrid's values are single points. An adsorption energy is from the clean slab and the free atom, and is negative where the atom binds. Against 26 measured adsorption energies of metal atoms, nearly all on metals, r²SCAN+rVV10's median error is 26% (0.53 eV; always guessing the measured median gives 15%), and it binds too strongly in 21. That misses our mark of 10%."], "members": [{"member": "bare α-quartz SiO₂(0001), closed by siloxane bridges", "note": "Its own record lists a doubt.", "r²SCAN+rVV10": -0.187, "rev-vdW-DF2": -0.181, "PBEsol": -0.038, "HSE06+D3(BJ)": -0.354}, {"member": "α-quartz SiO₂(0001) with 9.7 geminal silanols per nm²", "note": "Its own record lists a doubt, and the adatom is only metastable on the surface. A rearranged structure has an adsorption energy of -3.09 eV in r²SCAN+rVV10. Its lowest site has opened a bond of the surface's caps.", "r²SCAN+rVV10": -2.038, "rev-vdW-DF2": -2.182, "PBEsol": -2.298, "HSE06+D3(BJ)": -2.055}], "agreement": {"margin": 0.02, "all methods": {"on_each_member's_sign": {"agree": 2, "disagree": 0}, "on_each_pair's_order": {"agree": 1, "disagree": 0}}, "rev-vdW-DF2 against r²SCAN+rVV10": {"on_each_member's_sign": {"agree": 2, "disagree": 0}, "on_each_pair's_order": {"agree": 1, "disagree": 0}, "mean_difference": -0.069, "mean_absolute_difference_as_percent_of_the_mean_size": 6.7, "mean_absolute_difference_in_changes_between_members_as_percent_of_their_mean_size": 8.1}, "PBEsol against r²SCAN+rVV10": {"on_each_member's_sign": {"agree": 2, "disagree": 0}, "on_each_pair's_order": {"agree": 1, "disagree": 0}, "mean_difference": -0.0555, "mean_absolute_difference_as_percent_of_the_mean_size": 18.4, "mean_absolute_difference_in_changes_between_members_as_percent_of_their_mean_size": 22.1}, "HSE06+D3(BJ) against r²SCAN+rVV10": {"on_each_member's_sign": {"agree": 2, "disagree": 0}, "on_each_pair's_order": {"agree": 1, "disagree": 0}, "mean_difference": -0.092, "mean_absolute_difference_as_percent_of_the_mean_size": 8.3, "mean_absolute_difference_in_changes_between_members_as_percent_of_their_mean_size": 8.1}}}]}